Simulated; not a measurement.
{"material": "amorphous Si₈₃Zr₁₂La₅ oxide", "family": "silicate glasses and oxynitrides", "design": {"base": "Si", "second": "La", "second_percent": 5, "third": "Zr", "third_percent": 12, "fourth": null, "fourth_percent": 0, "nitrogen": 0}, "nominal_atomic_percent": {"La": 1.68, "O": 66.39, "Si": 27.9, "Zr": 4.03}, "method": "One cell of this glass, which learned potentials quenched from the melt and DFT then relaxed. One cell's values scatter about the glass's. Springs kept the hot anions from pairing. So fast a quench leaves more disorder than a real glass has, and the composition may really crystallise or unmix. VASP then calculated the cells in r²SCAN+rVV10 at one k-point, without spin. A cell counts as relaxed if no force is over 0.15 eV/Å. A learned potential proposes how the ions follow a strain or a field, and directions in which it slides are pinned. That can leave one cell's modulus a fifth too high. The moduli are Voigt's averages, an upper bound. Neighbours are counted within 1.32 times the cation's usual distance to its three nearest anions, and their means are over the cations. The mean bond length averages each kind of bond's median. The formation energy is from the elements' crystals and molecules, whose runs had their own cutoff and k-meshes, with no correction. The electrons' responses are plain r²SCAN's. The spectrum is of independent electrons on a finer mesh, with the empty bands raised by HSE06's shift. Tauc's line is fitted where α is 30,000 to 200,000 per cm, and no gap is given where it ends well below the cells' lowest transitions. The index is at 633 nm, from ε∞ in a finite field, with that spectrum's dispersion.", "check_against_measurements": {"summary": "Against measurements on dense films and bulk glasses of oxides and oxynitrides, this method's mean error, and its root-mean-square error in a change, were: density 1% low and 5% (45 cases); Young's modulus 18% low and 21% (29 cases); index 1% high and 3% (34 cases); dielectric constant κ 3% low and 37% (76 cases); Tauc gap 13% low and 23% (31 cases, and 1 with no value). Over amorphous materials of all sorts, they were 1% high and 2% for 50 bond lengths, and 1% high and 13% for 53 coordination numbers. No formation energy or thermal conductivity was compared.", "properties": {"density": {"bar": "met", "least_change_taken_as_resolved": "12%"}, "Young's modulus": {"bar": "missed, with an error in a change of 21% (23% among films), against a bar of 11% and 64% for predicting no change", "least_change_taken_as_resolved": "26%"}, "refractive index": {"bar": "missed, with an error in a change of 4.1% among films, against a bar of 3.5% and 19% for predicting no change", "least_change_taken_as_resolved": "7%"}, "dielectric constant κ": {"bar": "missed, with an error in a change of 37% (45% among films), against a bar of 15% and 90% for predicting no change", "least_change_taken_as_resolved": "45%"}, "Tauc gap": {"bar": "missed, with an error in a change of 23%, against a bar of 9% and 39% for predicting no change", "least_change_taken_as_resolved": "26%"}, "mean bond length": {"bar": "missed, with an error in a change of 2.7% among films, against a bar of 2% and 22% for predicting no change", "least_change_taken_as_resolved": "4%"}, "mean coordination number": {"bar": "missed, with an error in a change of 13% (15% among films), against a bar of 10% and 69% for predicting no change", "least_change_taken_as_resolved": "17%"}}}, "atoms_in_the_cell": {"La": 2, "O": 67, "Si": 28, "Zr": 4}, "density_g_per_cm3": 2.728, "youngs_modulus_gpa": 66.81, "mean_coordination": 4.235, "mean_bond_length_angstrom": 1.752, "formation_energy_ev_per_atom": -3.086, "static_dielectric_constant": 5.457, "refractive_index": 1.557, "tauc_gap_ev": 6.224, "bulk_modulus_gpa": 44.792, "shear_modulus_gpa": 26.694, "electronic_dielectric_constant": 2.39, "hse06_gap_between_levels_at_gamma_ev": 6.086, "failures": [], "structure_from_the_learned_potential": {"cubic_cell_side_angstrom": 11.516, "positions_angstrom": {"La": [[0.941, 4.029, 7.816], [2.445, 0.044, 5.572]], "O": [[3.301, 6.434, 6.228], [0.452, 8.111, 9.803], [11.344, 8.321, 0.82], [8.5, 5.466, 2.946], [0.162, 5.959, 11.319], [7.356, 2.806, 1.91], [7.377, 10.787, 1.987], [2.688, 5.643, 3.779], [8.358, 7.804, 4.52], [5.178, 3.334, 3.242], [0.388, 10.169, 5.406], [6.078, 2.258, 5.564], [4.813, 8.261, 11.099], [1.57, 0.302, 7.638], [1.254, 8.687, 7.321], [7.867, 4.062, 6.521], [9.388, 10.722, 0.128], [10.387, 1.994, 2.5], [6.913, 6.899, 11.081], [6.023, 9.636, 4.009], [11.184, 3.808, 10.032], [6.692, 4.393, 10.403], [2.667, 3.213, 1.784], [2.222, 10.268, 2.186], [3.607, 4.58, 8.179], [9.358, 5.604, 9.865], [3.14, 2.812, 10.544], [5.773, 8.179, 6.323], [9.625, 5.738, 5.258], [5.785, 0.697, 3.475], [9.795, 4.349, 0.689], [10.679, 0.977, 5.104], [3.618, 1.864, 4.484], [7.17, 9.476, 11.252], [11.418, 11.051, 9.806], [3.224, 0.842, 0.855], [4.55, 5.496, 10.768], [2.643, 3.919, 5.936], [10.507, 11.146, 7.374], [2.256, 7.576, 0.117], [0.897, 0.542, 3.354], [10.211, 1.528, 10.986], [1.485, 7.793, 4.853], [10.411, 3.993, 6.939], [4.08, 7.916, 4.27], [10.54, 8.084, 6.021], [10.467, 7.228, 3.132], [8.837, 2.884, 9.147], [4.784, 10.447, 1.778], [1.247, 6.179, 8.233], [11.097, 9.826, 2.808], [0.312, 11.43, 0.823], [5.026, 2.792, 0.628], [2.958, 8.179, 9.19], [0.768, 2.945, 4.194], [11.265, 1.824, 8.583], [9.218, 10.201, 5.304], [8.197, 8.513, 7.106], [6.327, 8.535, 8.949], [7.02, 6.267, 7.916], [5.233, 4.649, 6.028], [6.054, 5.083, 1.397], [3.065, 10.052, 11.209], [4.067, 10.144, 5.696], [8.902, 8.711, 1.677], [9.352, 3.284, 4.451], [6.074, 3.328, 8.13]], "Si": [[9.381, 4.212, 5.742], [0.711, 10.86, 2.266], [5.215, 1.99, 4.213], [5.936, 3.51, 1.789], [6.789, 7.825, 7.552], [6.319, 8.321, 10.544], [0.537, 8.583, 5.888], [3.27, 8.498, 10.749], [10.447, 5.01, 10.915], [0.67, 7.476, 11.275], [6.307, 3.541, 6.533], [6.055, 5.578, 11.373], [3.399, 2.42, 0.59], [3.352, 10.775, 1.109], [11.295, 1.724, 3.77], [3.735, 4.927, 6.594], [5.008, 8.969, 5.118], [10.508, 11.044, 5.767], [9.188, 6.526, 3.907], [5.995, 10.739, 2.824], [1.491, 7.712, 8.599], [2.879, 6.938, 4.727], [9.024, 8.633, 5.743], [10.439, 8.488, 2.13], [0.143, 0.241, 8.358], [10.264, 2.48, 9.697], [10.704, 0.006, 11.193], [8.202, 9.937, 0.88]], "Zr": [[9.095, 3.583, 2.398], [7.965, 4.672, 8.799], [4.663, 3.844, 9.686], [2.565, 3.641, 3.769]]}}, "structure_relaxed_by_dft": {"cubic_cell_side_angstrom": 11.504, "positions_angstrom": {"La": [[0.942, 4.017, 7.815], [2.451, 0.039, 5.58]], "O": [[3.298, 6.45, 6.217], [0.453, 8.088, 9.798], [11.354, 8.331, 0.828], [8.489, 5.441, 2.943], [0.149, 5.955, 11.34], [7.33, 2.791, 1.906], [7.385, 10.795, 1.986], [2.678, 5.646, 3.764], [8.351, 7.784, 4.507], [5.149, 3.34, 3.233], [0.384, 10.166, 5.405], [6.076, 2.265, 5.54], [4.821, 8.247, 11.082], [1.565, 0.322, 7.64], [1.247, 8.677, 7.315], [7.852, 4.071, 6.498], [9.398, 10.71, 0.14], [10.372, 1.968, 2.49], [6.926, 6.894, 11.054], [6.047, 9.626, 4.002], [11.169, 3.807, 10.028], [6.691, 4.383, 10.385], [2.634, 3.203, 1.778], [2.23, 10.257, 2.203], [3.603, 4.577, 8.169], [9.348, 5.611, 9.851], [3.111, 2.802, 10.518], [5.77, 8.172, 6.309], [9.633, 5.721, 5.244], [5.757, 0.699, 3.459], [9.76, 4.332, 0.68], [10.657, 0.979, 5.113], [3.598, 1.87, 4.487], [7.177, 9.468, 11.249], [11.423, 11.044, 9.812], [3.235, 0.835, 0.861], [4.549, 5.495, 10.742], [2.626, 3.934, 5.925], [10.496, 11.122, 7.38], [2.265, 7.548, 0.12], [0.901, 0.553, 3.376], [10.21, 1.533, 10.991], [1.493, 7.805, 4.835], [10.375, 3.997, 6.968], [4.096, 7.904, 4.24], [10.534, 8.069, 5.998], [10.468, 7.205, 3.123], [8.811, 2.878, 9.155], [4.79, 10.416, 1.777], [1.244, 6.165, 8.208], [11.095, 9.817, 2.828], [0.33, 11.426, 0.843], [4.998, 2.808, 0.619], [2.958, 8.156, 9.18], [0.739, 2.968, 4.198], [11.232, 1.82, 8.577], [9.202, 10.189, 5.3], [8.197, 8.483, 7.096], [6.327, 8.54, 8.934], [6.989, 6.257, 7.908], [5.22, 4.656, 6.012], [6.05, 5.084, 1.388], [3.059, 10.028, 11.205], [4.072, 10.132, 5.661], [8.905, 8.704, 1.686], [9.358, 3.259, 4.454], [6.067, 3.324, 8.113]], "Si": [[9.373, 4.201, 5.741], [0.722, 10.854, 2.288], [5.193, 1.991, 4.2], [5.916, 3.514, 1.782], [6.778, 7.817, 7.54], [6.327, 8.318, 10.529], [0.541, 8.577, 5.877], [3.276, 8.476, 10.739], [10.43, 5.009, 10.907], [0.677, 7.466, 11.276], [6.294, 3.545, 6.518], [6.059, 5.577, 11.349], [3.373, 2.413, 0.58], [3.356, 10.755, 1.115], [11.27, 1.73, 3.78], [3.724, 4.939, 6.585], [5.019, 8.957, 5.093], [10.492, 11.031, 5.772], [9.185, 6.507, 3.896], [6.0, 10.728, 2.817], [1.49, 7.698, 8.587], [2.884, 6.944, 4.708], [9.016, 8.617, 5.729], [10.444, 8.482, 2.137], [0.141, 0.241, 8.361], [10.244, 2.48, 9.699], [10.711, 0.012, 11.201], [8.207, 9.932, 0.889]], "Zr": [[9.079, 3.556, 2.39], [7.967, 4.671, 8.777], [4.655, 3.831, 9.68], [2.545, 3.649, 3.755]]}}, "run_times": ["melt and quench on the learned potential PET-MAD-S 1.6 (with VASP's single points, to correct its pressure), 6 runs (101 to 102 atoms): 4,883 to 7,198 s each on 4 vCPUs (AMD EPYC).", "r²SCAN+rVV10 relaxation in VASP, 6 runs (101 to 102 atoms): 297 to 845 s each on 16 vCPUs (AMD EPYC, Intel Xeon).", "r²SCAN response to a field in VASP, 4 runs (101 atoms): 1,701 to 4,045 s each on 16 vCPUs (AMD EPYC, Intel Xeon).", "r²SCAN+rVV10 force constants in VASP, 4 runs (101 atoms): 535 to 880 s each on 16 vCPUs (AMD EPYC, Intel Xeon).", "r²SCAN+rVV10 elastic constants in VASP, 6 runs (101 to 102 atoms): 636 to 2,030 s each on 16 vCPUs (AMD EPYC, Intel Xeon).", "HSE06 levels in VASP, 4 runs (101 atoms): 167 to 270 s each on 16 vCPUs (AMD EPYC, Intel Xeon).", "r²SCAN optical spectrum in VASP, 4 runs (101 atoms): 544 to 1,082 s each on 16 vCPUs (AMD EPYC, Intel Xeon).", "r²SCAN response to a field in VASP (again, by damped steps, as the Born charges had missed their sum rule) (101 atoms): 1,112 s on 16 vCPUs (Intel Xeon)."]}